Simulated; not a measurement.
{"formula": "Gd3BiO7", "space_group": "P-1", "property": "surface energy and band edges", "of": {"face": "(1 0 2)", "termination": "3 O, with 3 O at 0.32 Å and O at 0.53 Å beneath it as cut"}, "method": {"name": "r²SCAN on a slab, with HSE06 for the band edges that are marked so", "program": "dft", "known_error": "Magnets with a gap are untested, and on ten faces of other crystals ionisation energies were on average 0.8 eV too low in r²SCAN and 0.4 eV off in HSE06, and up to 1.7 and 1.1 too low."}, "notes": ["The slab was started in the crystal's magnetic order, and no other was tried at the face.", "The band edges are the crystal's own, and leave out the face's states in the gap.", "The moments are sizes, for each element's outermost atoms, however deep those lie. Each is within a sphere whose radius is about 0.4 of its atom's shortest bond, so a change in that bond at the face changes the value by that alone.", "The cut breaks 12.0 Gd–O (2.30 to 2.81 Å) and 2.0 Bi–O (2.14 Å) bonds per nm², for the two new faces together.", "The slab's atoms weren't shaken in DFT, so any distortion that orders the orbitals at the face may have been missed. In our tests with a U on six faces whose ions have a choice of orbitals, shaking lowered two surface energies, by 12 and 23%.", "The slab is bare and stoichiometric. A learned potential (PET-OMat, with Tb for Gd) chose its cut and starting positions, from which r²SCAN relaxed it, with its middle held. A reconstruction may have been missed.", "The remaining notes are on the crystal's structure and ground state.", "The gap in r²SCAN is typically 20 to 30% too narrow, by our tests.", "r²SCAN can choose the wrong magnetic order, or give one to a crystal that really has none."], "caution": "Some of these results are doubtful; see the notes after them.", "structure": {"cell": {"a": 6.574, "b": 6.568, "c": 7.737, "alpha": 73.08, "beta": 89.76, "gamma": 81.45}, "sites": [["Gd", "2i", 0.2626, 0.4791, 0.3855], ["Gd", "2i", 0.269, 0.4638, 0.8825], ["Gd", "2i", 0.4616, 0.9953, 0.252], ["Bi", "1a", 0, 0, 0], ["Bi", "1b", 0, 0, 0.5], ["O", "2i", 0.0691, 0.6571, 0.619], ["O", "2i", 0.0745, 0.6729, 0.0391], ["O", "2i", 0.1161, 0.9063, 0.2742], ["O", "2i", 0.294, 0.0714, 0.514], ["O", "2i", 0.2974, 0.0744, 0.9522], ["O", "2i", 0.4427, 0.3541, 0.1672], ["O", "2i", 0.4532, 0.3631, 0.6545]], "relaxed_in": "r²SCAN", "starting_structure": "a guess, made by putting other elements into another crystal's structure, and relaxing or resizing it with learned potentials", "slab": {"atoms": 132, "thickness_A": 18.9, "surface_cell": {"a": 6.57, "b": 15.23, "gamma": 88.9}}}, "values": {"surface_energy_J_per_m2": 0.88, "ionisation_energy_eV": 6.47, "electron_affinity_eV": 4.6, "ionisation_energy_hse06_eV": 7.24, "electron_affinity_hse06_eV": 4.36, "gap_at_face_eV": 1.34, "filled_surface_states_above_valence_top_eV": 0.4, "empty_surface_states_below_conduction_bottom_eV": 0.13, "tensile_surface_stress_averaged_over_directions_N_per_m": 2.1, "outer_atoms_move_out_from_slab_middle_A": {"O": {"least": -0.2, "greatest": -0.06}}, "moment_within_spheres_of_topmost_atoms_μB": {"Gd": 6.83}, "their_moment_within_spheres_in_the_crystal_μB": {"Gd": 6.85}}, "ground_state": {"method": "r²SCAN", "program": "dft", "energy_above_hull_meV_per_atom": 0, "magnetic_order": "antiferromagnetic", "kind_of_order_is_decided_in_this_method": false}, "notes_on_the_results": {"notes": ["Those differ slightly, which adds to the error of any difference between the runs, and can by itself fail a check.", "The values leave out spin–orbit coupling, which takes the crystal's gap from 1.87 to 1.88 eV, and can move both band edges.", "The remaining notes are on the crystal's structure and ground state.", "An estimate puts this formula's other structure higher. It rests on a stored DFT result in the DFT code's r²SCAN+rVV10, shifted by a fit to the scale of the DFT code's r²SCAN. Only the shift depends on a structure that a learned potential relaxed.", "The magnetic order is undecided, since the lowest states are too close to rank with confidence."]}, "run_times": {"this_property": ["The learned potential PET-OMat, first guess at the structure, which DFT may not use (22 atoms): 9 s on 4 vCPUs (AMD EPYC).", "The learned potential PET-OMat, screening and relaxations of candidate slabs, 4 runs: from 2.8 min (at most 96 atoms, 1 face) to 9.5 min (at most 96 atoms, 15 faces) on 16 vCPUs, summing to 21 min.", "r²SCAN relaxation in a fixed cell, 6 runs (spin-polarised, cell with vacuum): from 1.8 min (44 atoms, 9 k-points, 6 steps) to 7.3 min (132 atoms, 4 k-points, 10 steps) on 16 vCPUs (AMD EPYC), summing to 30 min.", "r²SCAN single point, 17 runs (spin-polarised): from 26 s (22 atoms, 48 k-points) to 7.6 min (66 atoms, 16 k-points, cell with vacuum) on 16 vCPUs (AMD EPYC), summing to 44 min.", "r²SCAN single point (66 atoms, 81 k-points, spin-polarised, cell with vacuum): 16 min on 32 vCPUs (AMD EPYC).", "r²SCAN single point with band energies, 4 runs (spin-polarised): from 16 s (22 atoms, 24 k-points, bands at 1 k-point) to 13 min (132 atoms, 9 k-points, bands at 17 k-points, cell with vacuum) on 16 vCPUs (AMD EPYC), summing to 32 min.", "HSE06 single point with band energies (22 atoms, 24 k-points, bands at 1 k-point, spin-polarised): 74 s on 16 vCPUs (AMD EPYC).", "HSE06 single point (88 atoms, 2 k-points, spin-polarised, cell with vacuum): 73 min on 32 vCPUs (AMD EPYC).", "HSE06 single point (44 atoms, 9 k-points, spin-polarised, cell with vacuum): 81 min on 16 vCPUs (AMD EPYC).", "HSE06 single point (88 atoms, 4 k-points, spin-polarised, cell with vacuum): 9.7 min on 16 vCPUs (AMD EPYC).", "Together these used 106 vCPU-hours.", "These runs were for 4 cuts of its faces together."]}}